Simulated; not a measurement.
{"formula": "Ba2Sc3Sn4", "space_group": "P2_1/c", "property": "electric field gradients and quadrupole couplings", "method": {"name": "r²SCAN", "program": "dft", "known_error": "In our tests on 74 crystals, none a known magnet or with a U, 83 quadrupole couplings lay typically 10% from the measured ones, but small ones can be far off, and in four salts with nearly degenerate d orbitals Fe's Mössbauer splittings were mostly 1.6 to 3 times too large."}, "notes": ["The gradients are for atoms at rest. Vzz is the tensor's principal value of largest size. A coupling is the size of eQVzz/h, for the isotope's tabulated quadrupole moment Q (Stone, IAEA, INDC(NDS)-0833, 2021). A site's number counts its element's sites in the structure's order.", "Spin–orbit coupling is left out, which can move the gradients at and beside Sn. In our tests it moved some heavy elements' by next to nothing, and Bi's in Bi₂Se₃ by over half.", "The gradients are those of the magnetic state, whose order, uneven filling of the orbitals or slight distortion can give a site a gradient or an asymmetry that the structure's symmetry forbids. Where it makes a site's atoms differ, the largest is given. An NQR line leaves out the hyperfine field of that order, which would split it.", "The remaining notes are on the crystal's structure and ground state.", "r²SCAN can give a metal moments that are too large, or that the real one lacks, and can choose the wrong order."], "caution": "Some of these results are doubtful; see the notes after them.", "values": {"sites": {"Ba": {"Vzz_1e21_V_per_m2": 8.03, "asymmetry": 0.37, "isotope": "137Ba", "quadrupole_coupling_size_MHz": 45.8, "highest_NQR_line_MHz": 23.4}, "Sc1": {"Vzz_1e21_V_per_m2": 1.96, "asymmetry": 0.72, "Vzz_axis": "at 88° to its shortest bond (to Sn)", "isotope": "45Sc", "quadrupole_coupling_size_MHz": 10.5, "highest_NQR_line_MHz": 2.12}, "Sc2": {"Vzz_1e21_V_per_m2": -1.49, "asymmetry": 0.91, "Vzz_axis": "towards a neighbouring Sn", "isotope": "45Sc", "quadrupole_coupling_size_MHz": 7.94, "highest_NQR_line_MHz": 1.55}, "Sn1": {"Vzz_1e21_V_per_m2": 16.7, "asymmetry": 0.27}, "Sn2": {"Vzz_1e21_V_per_m2": 19.5, "asymmetry": 0.08}}}, "structure": {"cell": {"a": 8.318, "b": 8.363, "c": 8.042, "beta": 107.85}, "sites": [["Ba", "4e", 0.3175, 0.1674, 0.4426], ["Sc", "2a", 0, 0, 0], ["Sc", "4e", 0.242, 0.6639, 0.2475], ["Sn", "4e", -0.0044, 0.1309, 0.6364], ["Sn", "4e", 0.4026, 0.5493, 0.6193]], "relaxed_in": "r²SCAN", "starting_structure": "a guess, made by putting other elements into a known structure and scaling its cell"}, "ground_state": {"method": "r²SCAN", "program": "dft", "energy_above_hull_meV_per_atom": 76, "magnetic_order": "ferromagnetic", "kind_of_order_is_decided_in_this_method": false}, "notes_on_the_results": {"notes": ["At Ba, Sn1 and Sn2, a coarser mesh of k-points may change the gradient by up to a quarter, or by 0.04 × 10²¹ V/m² where it is small.", "Where the asymmetry is near 1, Vzz's sign and axis say little.", "The remaining notes are on the crystal's structure and ground state.", "The magnetic order is undecided, since the lowest states are too close to rank with confidence."]}, "run_times": {"this_property": ["r²SCAN single point with electric field gradients, 2 runs (18 atoms, spin-polarised): 2.2 min (180 k-points) and 3.2 min (352 k-points) on 16 vCPUs (AMD EPYC)."]}}